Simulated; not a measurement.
{"formula": "Pb3V2O8", "space_group": "R-3m", "property": "electric field gradients and quadrupole couplings", "method": {"name": "r²SCAN", "program": "dft", "known_error": "In our tests on 74 crystals, 83 quadrupole couplings of various elements lay typically 10% from the measured ones, and within 25% four times in five, though small ones can be far off."}, "notes": ["The gradients are for atoms at rest. Vzz is the tensor's principal value of largest size. A coupling is the size of eQVzz/h, for the isotope's tabulated quadrupole moment Q (Stone, IAEA, INDC(NDS)-0833, 2021). A site's number counts its element's sites in the structure's order.", "Spin–orbit coupling is left out, which can move the gradients at and beside Pb. In our tests it moved some heavy elements' by next to nothing, and Bi's in Bi₂Se₃ by over half.", "We haven't compared a gradient at Pb1 and Pb2 with measurement, so the known error doesn't cover it.", "The remaining notes are on the crystal's structure and ground state.", "A real form can lie above another if it is made at high pressure or temperature. DFT can also misrank two forms, as r²SCAN puts rutile above anatase, and hcp Co above bcc.", "In our tests on thirteen oxides of pentavalent V, the gap in r²SCAN was from 13% narrower than the measured one to 30% wider, and more often wider.", "With spin–orbit coupling a gap in r²SCAN is usually too narrow, so it needn't be nearer the real one than the gap without."], "caution": "The crystal's structure or ground state is in some doubt; see the notes after the results.", "structure": {"cell": {"a": 5.7, "c": 20.129}, "sites": [["Pb", "3a", 0, 0, 0], ["Pb", "6c", 0, 0, 0.2015], ["V", "6c", 0, 0, 0.4047], ["O", "6c", 0, 0, 0.3208], ["O", "18h", 0.1643, 0.8357, 0.5669]], "relaxed_in": "r²SCAN", "starting_structure": "a calculated one from the Materials Project"}, "values": {"sites": {"Pb1": {"Vzz_1e21_V_per_m2": -25.0, "asymmetry": 0.0}, "Pb2": {"Vzz_1e21_V_per_m2": -21.6, "asymmetry": 0.0}, "V": {"Vzz_1e21_V_per_m2": -0.55, "asymmetry": 0.0, "Vzz_axis": "along c (towards a neighbouring O)", "isotope": "51V", "quadrupole_coupling_size_MHz": 0.693, "highest_NQR_line_MHz": 0.149}, "O1": {"Vzz_1e21_V_per_m2": 2.58, "asymmetry": 0.0, "isotope": "17O", "quadrupole_coupling_size_MHz": 1.6, "highest_NQR_line_MHz": 0.479}, "O2": {"Vzz_1e21_V_per_m2": -1.57, "asymmetry": 0.42, "isotope": "17O", "quadrupole_coupling_size_MHz": 0.969, "highest_NQR_line_MHz": 0.281}}}, "ground_state": {"method": "r²SCAN", "program": "dft", "energy_above_hull_meV_per_atom": 22, "magnetic_order": "none"}, "notes_on_the_results": {"notes": ["By Löwdin's projections, V's d orbitals hold 3.30 electrons, and dxy + dx²−y² − (dxz + dyz)/2 − dz² is −0.03, with z along the axis of Vzz. These counts move charge from anions to cations, so they compare only between sites with like neighbours, and to about 0.03 electron. A positive imbalance makes Vzz more positive, but uneven p orbitals, which aren't counted, often outweigh it.", "The remaining notes are on the crystal's structure and ground state.", "The crystal lies 22 meV per atom above another structure of this formula, one from the Materials Project in space group P2_1/c."]}, "run_times": {"this_property": ["r²SCAN single point with electric field gradients (13 atoms, 245 k-points): 13 s on 4 vCPUs (AMD EPYC).", "r²SCAN single point (13 atoms, 245 k-points): 14 s on 4 vCPUs (AMD EPYC).", "Together these used 1.8 vCPU-minutes."]}}